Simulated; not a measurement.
{"material": "TiN(001) on MoN(10−11) (δ-MoN structure)", "family": "metal films on conducting carbides and nitrides", "design": {"metal": "TiN(001)", "substrate": "MoN(10-11)"}, "interface": "TiN(001) on MoN(10−11) (δ-MoN structure)", "metal_structure": "rock salt", "model": "A clean film on a clean face, at 0 K. It is strained to a common cell with at least six of its atoms to a layer, and never to a smaller one or a multiple of that, even where the two lattices match, so it usually meets the face at many different sites. The work of adhesion is the work to part them, or twice the metal's surface energy if that is less. The contact angle follows from it by the Young–Dupré equation.", "method": "r²SCAN+rVV10 with PAW at 450 eV, in the DFT code. The learned potential PET-MAD searched for the face's reconstruction and the film's placing, and DFT relaxed the lowest that it found, with the ceramic's lower half held and the film's outer layers rigid. There is no dipole correction. Each material's crystal and surface energy, and an insulator's band edges, were calculated once beforehand, and aren't among this design's timed runs.", "check_against_measurements": {"summary": "The work of adhesion was compared with published wetting, mostly read at second hand (Samsonov 1980, Xiao 1996, Nicholas 1998, Frage 2002, and others). Nearly all is of liquid drops, whose works were divided by 0.78, the median ratio of the liquids' measured tensions to the calculated surface energies. Only six pairs on these crystals were scored, too few for a verdict. Changes between Ag, Cu, Co and Ni on TiN were 0.89 J/m² off, against 1.68 for predicting none. The one change of substrate was 2.7 J/m² off, against a single doubtful angle for Co on ZrN, so the least change is supported only for a change of metal. On TiN and TiC, Ag, Cu, Co and Sn came out 0.5 to 1.2 J/m² too high. Pairs that reacted in the laboratory or were disputed were left out, though some are allowed here, such as Co on TiC. The angle was not scored, and the height is unchecked. Those six are all on the rock salt structure. Two that were found later, Cu on Mo₂C and Ag on Ti₂SnC, were missed by 0.1 and 0.2 J/m². The second was calculated to wet fully, so its value is just twice silver's surface energy. The other structures are unchecked, as are films of Sb, Bi and compounds.", "properties": {"work of adhesion": {"bar": "missed, with an error in a change of 1.30 J/m² where at most 0.45 was allowed, on 4 independent changes where 8 were needed", "least_change_taken_as_resolved": "1.5 J/m²"}}}, "warnings": ["The film is perfectly ordered, and none of its elements is let gather at a face. Its contact angle is only formal."], "work_of_adhesion_J_per_m2": 2.69, "work_to_part_J_per_m2": 2.69, "work_to_part_before_sides_relax_J_per_m2": 4.08, "work_to_part_by_PET_MAD_J_per_m2": 1.73, "given_back_as_sides_relax_J_per_m2": {"film": 1.02, "ceramic": 0.37}, "contact_angle_degrees": 59, "metal_surface_energy_J_per_m2": 1.78, "ceramic_surface_energy_mean_of_both_faces_J_per_m2": 2.66, "first_layer_above_highest_ceramic_atom_angstrom": 1.9, "first_layer_to_nearest_ceramic_atom": {"N–N": {"least_angstrom": 2.72, "mean_angstrom": 2.87, "film_atoms": 10, "film_atoms_near_the_least": 10, "near_means_within_angstrom": 0.35}, "N–Mo": {"least_angstrom": 2.26, "mean_angstrom": 2.72, "film_atoms": 10, "film_atoms_near_the_least": 6, "near_means_within_angstrom": 0.35}, "Ti–N": {"least_angstrom": 1.98, "mean_angstrom": 2.32, "film_atoms": 10, "film_atoms_near_the_least": 7, "near_means_within_angstrom": 0.35}, "Ti–Mo": {"least_angstrom": 2.58, "mean_angstrom": 2.72, "film_atoms": 10, "film_atoms_near_the_least": 10, "near_means_within_angstrom": 0.35}}, "in_the_top_angstrom_of_a_cell_of_the_bare_face": "4 N and 4 Mo", "area_angstrom2": 85.9, "film_principal_strains": [0.0043, -0.0421], "angle_as_laid_between_film_shortest_in_plane_bond_and_face_shortest_repeat_degrees": 46.4, "k_mesh": [5, 2, 1], "crystals": ["MoN is indexed in P63mc, with a = 5.723 Å, c = 5.630 Å, as DFT relaxed it. It started from the Crystallography Open Database's entry 1532798, which PET-MAD relaxed first."], "structure_relaxed_by_PET_MAD": {"cell_angstrom": [[-2.04, 5.347, 0.0], [-14.016, -5.347, 0.0], [0.0, 0.0, 29.334]], "elements": ["N", "N", "N", "N", "Mo", "Mo", "Mo", "Mo", "Mo", "Mo", "Mo", "Mo", "N", "N", "N", "N", "N", "N", "N", "N", "Mo", "Mo", "Mo", "Mo", "Mo", "Mo", "Mo", "Mo", "N", "N", "N", "N", "N", "N", "N", "N", "Mo", "Mo", "Mo", "Mo", "Mo", "Mo", "Mo", "Mo", "N", "N", "N", "N", "N", "N", "N", "N", "Mo", "Mo", "Mo", "Mo", "Mo", "Mo", "Mo", "Mo", "N", "N", "N", "N", "N", "N", "N", "N", "Mo", "Mo", "Mo", "Mo", "Mo", "Mo", "Mo", "Mo", "N", "N", "N", "N", "N", "N", "N", "N", "Mo", "Mo", "Mo", "Mo", "Mo", "Mo", "Mo", "Mo", "N", "N", "N", "N", "Ti", "Ti", "Ti", "Ti", "Ti", "Ti", "Ti", "Ti", "Ti", "Ti", "N", "N", "N", "N", "N", "N", "N", "N", "N", "N", "Ti", "Ti", "Ti", "Ti", "Ti", "Ti", "Ti", "Ti", "Ti", "Ti", "N", "N", "N", "N", "N", "N", "N", "N", "N", "N", "Ti", "Ti", "Ti", "Ti", "Ti", "Ti", "Ti", "Ti", "Ti", "Ti", "N", "N", "N", "N", "N", "N", "N", "N", "N", "N", "Ti", "Ti", "Ti", "Ti", "Ti", "Ti", "Ti", "Ti", "Ti", "Ti", "N", "N", "N", "N", "N", "N", "N", "N", "N", "N"], "positions_angstrom": [[-5.031, 4.206, 5.5], [-11.019, -1.142, 5.5], [-4.025, 1.526, 5.52], [-12.053, 1.526, 5.52], [-1.941, 2.321, 5.948], [-9.969, 2.321, 5.948], [-4.831, -0.323, 5.96], [-12.859, -0.323, 5.96], [-5.856, 2.369, 5.959], [-11.844, -2.978, 5.959], [-2.977, 4.99, 5.964], [-8.965, -0.358, 5.964], [-6.966, 0.403, 6.04], [-14.994, 0.403, 6.04], [-5.957, -2.271, 6.036], [-13.986, -2.271, 6.036], [-1.997, 0.79, 7.403], [-10.025, 0.79, 7.403], [-3.0, 3.429, 7.4], [-8.989, -1.918, 7.4], [-5.073, 4.184, 7.582], [-11.061, -1.164, 7.582], [-7.022, -1.127, 7.509], [-15.05, -1.127, 7.509], [-8.029, 1.51, 7.502], [-14.017, -3.837, 7.502], [-4.049, 1.525, 7.6], [-10.037, -3.823, 7.6], [-6.006, 2.297, 8.037], [-11.995, -3.05, 8.037], [-4.983, -0.368, 8.037], [-13.012, -0.368, 8.037], [-8.805, 2.761, 9.15], [-14.794, -2.587, 9.15], [-7.881, 0.061, 9.165], [-13.87, -5.287, 9.165], [-5.819, 0.828, 9.644], [-13.848, 0.828, 9.644], [-2.784, 3.406, 9.602], [-8.772, -1.941, 9.602], [-1.848, 0.952, 9.602], [-9.876, 0.952, 9.602], [-4.758, -1.815, 9.653], [-12.786, -1.815, 9.653], [-2.736, -1.044, 9.768], [-10.764, -1.044, 9.768], [-3.882, 1.582, 9.885], [-9.87, -3.766, 9.885], [-5.903, -0.726, 11.166], [-13.944, -0.731, 11.146], [-6.896, 1.965, 11.158], [-12.893, -3.383, 11.132], [-8.957, 2.669, 11.315], [-14.94, -2.682, 11.312], [-4.926, 2.786, 11.3], [-10.925, -2.568, 11.297], [-3.868, -0.014, 11.303], [-11.909, -0.018, 11.299], [-7.984, 0.064, 11.295], [-13.966, -5.272, 11.293], [-1.916, 0.802, 11.81], [-9.954, 0.8, 11.78], [-2.894, 3.493, 11.781], [-8.895, -1.862, 11.763], [-4.656, 1.286, 12.919], [-10.676, -4.072, 12.906], [-5.729, 3.938, 12.978], [-11.746, -1.423, 12.96], [-3.708, 4.658, 13.462], [-9.773, -0.694, 13.443], [-6.6, 2.011, 13.383], [-12.663, -3.369, 13.325], [-5.634, -0.556, 13.373], [-13.727, -0.575, 13.326], [-2.706, 2.076, 13.457], [-8.754, -3.314, 13.436], [-8.708, 2.801, 13.479], [-14.725, -2.556, 13.517], [-7.726, 0.118, 13.477], [-13.744, -5.244, 13.537], [-3.731, 3.171, 15.014], [-9.766, -2.194, 14.956], [-2.675, 0.512, 14.983], [-10.769, 0.488, 14.928], [-4.719, 1.21, 15.134], [-12.917, 1.161, 15.115], [-0.724, 1.27, 15.054], [-8.81, 1.239, 14.865], [-1.743, 3.915, 15.07], [-7.779, -1.44, 14.874], [-5.783, 3.976, 15.137], [-11.937, -1.449, 15.119], [-5.736, -0.656, 15.41], [-13.855, -0.691, 15.348], [-6.696, 2.038, 15.404], [-12.804, -3.353, 15.342], [-12.458, 2.908, 17.46], [-9.803, 3.919, 17.611], [-7.168, 4.923, 17.365], [-4.309, 6.015, 17.314], [-15.314, 1.818, 17.337], [-13.479, 5.577, 17.465], [-10.822, 6.593, 17.606], [-8.185, 7.6, 17.34], [-5.338, 8.687, 17.314], [-16.336, 4.492, 17.36], [-11.664, 4.74, 17.566], [-8.971, 5.77, 17.656], [-6.24, 6.806, 17.314], [-3.334, 7.921, 16.98], [-14.395, 3.701, 17.41], [-10.645, 2.066, 17.564], [-7.948, 3.092, 17.656], [-5.222, 4.138, 17.319], [-2.313, 5.245, 16.99], [-13.369, 1.026, 17.404], [-14.542, 3.643, 19.554], [-11.73, 4.715, 19.662], [-8.908, 5.793, 19.68], [-6.107, 6.861, 19.536], [-3.325, 7.924, 19.371], [-13.522, 0.97, 19.555], [-10.71, 2.043, 19.662], [-7.887, 3.117, 19.681], [-5.086, 4.188, 19.534], [-2.305, 5.249, 19.367], [-12.624, 2.842, 19.571], [-9.81, 3.916, 19.646], [-6.995, 4.99, 19.574], [-4.204, 6.054, 19.47], [-15.428, 1.772, 19.501], [-13.643, 5.516, 19.572], [-10.831, 6.59, 19.646], [-8.014, 7.664, 19.573], [-5.225, 8.728, 19.475], [-16.449, 4.446, 19.508], [-12.615, 2.846, 21.721], [-9.812, 3.916, 21.721], [-7.009, 4.985, 21.721], [-4.206, 6.055, 21.721], [-15.419, 1.777, 21.721], [-13.635, 5.52, 21.721], [-10.832, 6.589, 21.721], [-8.029, 7.659, 21.721], [-5.226, 8.728, 21.721], [-16.439, 4.45, 21.721], [-11.724, 4.718, 21.721], [-8.92, 5.787, 21.721], [-6.117, 6.857, 21.721], [-3.314, 7.926, 21.721], [-14.527, 3.648, 21.721], [-10.704, 2.044, 21.721], [-7.9, 3.114, 21.721], [-5.097, 4.183, 21.721], [-2.294, 5.252, 21.721], [-13.507, 0.974, 21.721], [-14.527, 3.648, 23.834], [-11.724, 4.718, 23.834], [-8.92, 5.787, 23.834], [-6.117, 6.857, 23.834], [-3.314, 7.926, 23.834], [-13.507, 0.974, 23.834], [-10.704, 2.044, 23.834], [-7.9, 3.114, 23.834], [-5.097, 4.183, 23.834], [-2.294, 5.252, 23.834], [-12.615, 2.846, 23.834], [-9.812, 3.916, 23.834], [-7.009, 4.985, 23.834], [-4.206, 6.055, 23.834], [-15.419, 1.777, 23.834], [-13.635, 5.52, 23.834], [-10.832, 6.589, 23.834], [-8.029, 7.659, 23.834], [-5.226, 8.728, 23.834], [-16.439, 4.45, 23.834]]}, "structure_relaxed_by_DFT": {"cell_angstrom": [[-2.04, 5.347, 0.0], [-14.016, -5.347, 0.0], [0.0, 0.0, 29.334]], "elements": ["N", "N", "N", "N", "Mo", "Mo", "Mo", "Mo", "Mo", "Mo", "Mo", "Mo", "N", "N", "N", "N", "N", "N", "N", "N", "Mo", "Mo", "Mo", "Mo", "Mo", "Mo", "Mo", "Mo", "N", "N", "N", "N", "N", "N", "N", "N", "Mo", "Mo", "Mo", "Mo", "Mo", "Mo", "Mo", "Mo", "N", "N", "N", "N", "N", "N", "N", "N", "Mo", "Mo", "Mo", "Mo", "Mo", "Mo", "Mo", "Mo", "N", "N", "N", "N", "N", "N", "N", "N", "Mo", "Mo", "Mo", "Mo", "Mo", "Mo", "Mo", "Mo", "N", "N", "N", "N", "N", "N", "N", "N", "Mo", "Mo", "Mo", "Mo", "Mo", "Mo", "Mo", "Mo", "N", "N", "N", "N", "Ti", "Ti", "Ti", "Ti", "Ti", "Ti", "Ti", "Ti", "Ti", "Ti", "N", "N", "N", "N", "N", "N", "N", "N", "N", "N", "Ti", "Ti", "Ti", "Ti", "Ti", "Ti", "Ti", "Ti", "Ti", "Ti", "N", "N", "N", "N", "N", "N", "N", "N", "N", "N", "Ti", "Ti", "Ti", "Ti", "Ti", "Ti", "Ti", "Ti", "Ti", "Ti", "N", "N", "N", "N", "N", "N", "N", "N", "N", "N", "Ti", "Ti", "Ti", "Ti", "Ti", "Ti", "Ti", "Ti", "Ti", "Ti", "N", "N", "N", "N", "N", "N", "N", "N", "N", "N"], "positions_angstrom": [[-5.031, 4.206, 5.5], [-11.019, -1.142, 5.5], [-4.025, 1.526, 5.52], [-12.053, 1.526, 5.52], [-1.941, 2.321, 5.948], [-9.969, 2.321, 5.948], [-4.831, -0.323, 5.96], [-12.859, -0.323, 5.96], [-5.856, 2.369, 5.959], [-11.844, -2.978, 5.959], [-2.977, 4.99, 5.964], [-8.965, -0.358, 5.964], [-6.966, 0.403, 6.04], [-14.994, 0.403, 6.04], [-5.957, -2.271, 6.036], [-13.986, -2.271, 6.036], [-1.997, 0.79, 7.403], [-10.025, 0.79, 7.403], [-3.0, 3.429, 7.4], [-8.989, -1.918, 7.4], [-5.073, 4.184, 7.582], [-11.061, -1.164, 7.582], [-7.022, -1.127, 7.509], [-15.05, -1.127, 7.509], [-8.029, 1.51, 7.502], [-14.017, -3.837, 7.502], [-4.049, 1.525, 7.6], [-10.037, -3.823, 7.6], [-6.006, 2.297, 8.037], [-11.995, -3.05, 8.037], [-4.983, -0.368, 8.037], [-13.012, -0.368, 8.037], [-8.805, 2.761, 9.15], [-14.794, -2.587, 9.15], [-7.881, 0.061, 9.165], [-13.87, -5.287, 9.165], [-5.819, 0.828, 9.644], [-13.848, 0.828, 9.644], [-2.784, 3.406, 9.602], [-8.772, -1.941, 9.602], [-1.848, 0.952, 9.602], [-9.876, 0.952, 9.602], [-4.758, -1.815, 9.653], [-12.786, -1.815, 9.653], [-2.736, -1.044, 9.768], [-10.764, -1.044, 9.768], [-3.882, 1.582, 9.885], [-9.87, -3.766, 9.885], [-5.908, -0.733, 11.147], [-13.939, -0.738, 11.111], [-6.89, 1.972, 11.154], [-12.878, -3.365, 11.1], [-8.928, 2.647, 11.322], [-14.909, -2.705, 11.307], [-4.929, 2.802, 11.328], [-10.918, -2.542, 11.326], [-3.863, -0.026, 11.318], [-11.891, -0.031, 11.318], [-7.955, 0.087, 11.31], [-13.92, -5.236, 11.317], [-1.902, 0.798, 11.793], [-9.936, 0.797, 11.793], [-2.872, 3.494, 11.747], [-8.864, -1.856, 11.78], [-4.677, 1.277, 12.907], [-10.696, -4.084, 12.873], [-5.77, 3.924, 12.97], [-11.79, -1.443, 12.955], [-3.698, 4.62, 13.404], [-9.802, -0.7, 13.414], [-6.642, 1.969, 13.379], [-12.706, -3.442, 13.256], [-5.678, -0.556, 13.368], [-13.778, -0.562, 13.27], [-2.714, 2.087, 13.41], [-8.779, -3.343, 13.421], [-8.687, 2.794, 13.506], [-14.726, -2.562, 13.494], [-7.725, 0.124, 13.508], [-13.77, -5.267, 13.528], [-3.743, 3.151, 14.964], [-9.846, -2.238, 14.971], [-2.669, 0.503, 14.919], [-10.843, 0.457, 14.969], [-4.716, 1.188, 15.079], [-12.955, 1.146, 15.096], [-0.74, 1.271, 15.027], [-8.892, 1.207, 14.869], [-1.754, 3.89, 15.026], [-7.847, -1.478, 14.85], [-5.785, 3.973, 15.092], [-11.952, -1.467, 15.128], [-5.75, -0.664, 15.41], [-13.88, -0.702, 15.302], [-6.646, 2.037, 15.403], [-12.815, -3.37, 15.286], [-12.396, 2.927, 17.2], [-9.714, 3.94, 17.424], [-7.106, 4.932, 17.303], [-4.296, 6.008, 17.232], [-15.278, 1.823, 17.253], [-13.418, 5.582, 17.19], [-10.746, 6.611, 17.46], [-8.126, 7.615, 17.287], [-5.315, 8.681, 17.232], [-16.302, 4.49, 17.277], [-11.621, 4.744, 17.516], [-8.917, 5.782, 17.631], [-6.211, 6.805, 17.265], [-3.311, 7.916, 16.891], [-14.349, 3.705, 17.357], [-10.604, 2.073, 17.52], [-7.894, 3.1, 17.629], [-5.183, 4.142, 17.287], [-2.301, 5.238, 16.886], [-13.322, 1.033, 17.341], [-14.478, 3.656, 19.457], [-11.692, 4.716, 19.55], [-8.866, 5.796, 19.608], [-6.076, 6.861, 19.462], [-3.282, 7.927, 19.158], [-13.454, 0.983, 19.463], [-10.675, 2.046, 19.547], [-7.848, 3.123, 19.611], [-5.056, 4.185, 19.474], [-2.264, 5.252, 19.194], [-12.573, 2.852, 19.489], [-9.779, 3.917, 19.558], [-6.96, 4.992, 19.516], [-4.166, 6.058, 19.396], [-15.38, 1.779, 19.425], [-13.591, 5.525, 19.488], [-10.8, 6.59, 19.56], [-7.98, 7.666, 19.518], [-5.186, 8.732, 19.404], [-16.4, 4.455, 19.434], [-12.576, 2.849, 21.646], [-9.773, 3.919, 21.646], [-6.97, 4.988, 21.646], [-4.167, 6.058, 21.646], [-15.38, 1.78, 21.646], [-13.596, 5.523, 21.646], [-10.793, 6.593, 21.646], [-7.99, 7.662, 21.646], [-5.187, 8.732, 21.646], [-16.4, 4.454, 21.646], [-11.685, 4.721, 21.646], [-8.882, 5.79, 21.646], [-6.078, 6.86, 21.646], [-3.275, 7.93, 21.646], [-14.488, 3.652, 21.646], [-10.665, 2.047, 21.646], [-7.862, 3.117, 21.646], [-5.058, 4.186, 21.646], [-2.255, 5.256, 21.646], [-13.468, 0.978, 21.646], [-14.488, 3.652, 23.758], [-11.685, 4.721, 23.758], [-8.882, 5.79, 23.758], [-6.078, 6.86, 23.758], [-3.275, 7.93, 23.758], [-13.468, 0.978, 23.758], [-10.665, 2.047, 23.758], [-7.862, 3.117, 23.758], [-5.058, 4.186, 23.758], [-2.255, 5.256, 23.758], [-12.576, 2.849, 23.758], [-9.773, 3.919, 23.758], [-6.97, 4.988, 23.758], [-4.167, 6.058, 23.758], [-15.38, 1.78, 23.758], [-13.596, 5.523, 23.758], [-10.793, 6.593, 23.758], [-7.99, 7.662, 23.758], [-5.187, 8.732, 23.758], [-16.4, 4.454, 23.758]]}, "run_times": ["search of a film's placings with PET-MAD (176 atoms): 177 s on 16 vCPUs (AMD EPYC).", "r²SCAN+rVV10 relaxation of a slab, 5 runs (80 to 176 atoms): 120 to 1,688 s each on 16 vCPUs (AMD EPYC, Intel Xeon)."]}